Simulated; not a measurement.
{"formula": "Y4MgRuCu2", "space_group": "R-3m", "property": "Bader charges", "method": {"name": "r²SCAN, with Bader's analysis of the density", "program": "our DFT code", "known_error": "In our tests on over 100 crystals, our DFT code's and VASP's mean charges of an element differed by 0.01 e in the median, and by about 0.3 e at most, in perchlorates, where our DFT code's match a calculation with all the electrons."}, "notes": ["Sites are numbered by element in the order of the structure's list, and are given only where an element's atoms differ by 0.05 e or more.", "A Bader charge is not an oxidation state: in a salt it's usually smaller, and in an alloy it also counts how the atoms share the space.", "Our own script averages the atoms' charges, and gives any maximum of the density on a bond between two like atoms of a non-metal or metalloid to those atoms.", "Electrons between the atoms, as in an electride, count as an atom's unless the density has a maximum there."], "values": {"mean_charges_e": {"Y": 1.4, "Mg": 0.26, "Ru": -2.34, "Cu": -1.76}, "charges_of_unlike_sites_e": {"Y1": 1.43, "Y2": 1.37}, "mean_basin_volumes_Å3": {"Y": 17.5, "Mg": 17.3, "Ru": 31.5, "Cu": 28.8}}, "structure": {"cell": {"a": 4.989, "c": 24.557}, "sites": [["Y", "6c", 0, 0, 0.1334], ["Y", "6c", 0, 0, 0.3854], ["Mg", "3a", 0, 0, 0], ["Ru", "3b", 0, 0, 0.5], ["Cu", "6c", 0, 0, 0.2596]], "relaxed_in": "r²SCAN", "starting_structure": "a calculated one from the Alexandria database"}, "ground_state": {"method": "r²SCAN", "program": "our DFT code", "energy_above_hull_meV_per_atom": 61, "magnetic_order": "none"}, "run_times": {"this_property": ["Our DFT code, r²SCAN single point with Bader charges (8 atoms, 500 k-points): 18 s on 4 vCPUs (AMD EPYC)."]}}